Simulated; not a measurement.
{"formula": "LiAlVF6", "space_group": "P-31c", "property": "electric field gradients and quadrupole couplings", "method": {"name": "r²SCAN+U (U = 1 eV on V)", "program": "dft", "known_error": "In our tests on 74 crystals, none a known magnet or with a U, 83 quadrupole couplings lay typically 10% from the measured ones, but small ones can be far off, and in four salts with nearly degenerate d orbitals Fe's Mössbauer splittings were mostly 1.6 to 3 times too large."}, "notes": ["The gradients are for atoms at rest. Vzz is the tensor's principal value of largest size. A coupling is the size of eQVzz/h, for the isotope's tabulated quadrupole moment Q (Stone, IAEA, INDC(NDS)-0833, 2021).", "The gradients are those of the magnetic state, whose order, uneven filling of the orbitals or slight distortion can give a site a gradient or an asymmetry that the structure's symmetry forbids. Where it makes a site's atoms differ, the largest is given. An NQR line leaves out the hyperfine field of that order, which would split it.", "The remaining notes are on the crystal's structure and ground state.", "In our tests on five chlorides and bromides, the gap in r²SCAN with a U was up to 1.5 eV too narrow. We have tested no fluoride, whose gap may be several eV too narrow.", "r²SCAN+U can choose the wrong magnetic order, or give one to a crystal that really has none."], "caution": "The crystal's structure or ground state is in some doubt; see the notes after the results.", "values": {"sites": {"Li": {"Vzz_1e21_V_per_m2": 0.031, "asymmetry": 0.0, "isotope": "7Li", "quadrupole_coupling_size_MHz": 0.03, "highest_NQR_line_MHz": 0.015}, "Al": {"Vzz_1e21_V_per_m2": 0.4, "asymmetry": 0.0, "Vzz_axis": "along c", "isotope": "27Al", "quadrupole_coupling_size_MHz": 1.4, "highest_NQR_line_MHz": 0.421}, "V": {"Vzz_1e21_V_per_m2": 1.31, "asymmetry": 0.0, "isotope": "51V", "quadrupole_coupling_size_MHz": 1.65, "highest_NQR_line_MHz": 0.354}, "F": {"Vzz_1e21_V_per_m2": -6.97, "asymmetry": 0.54}}}, "structure": {"cell": {"a": 5.098, "c": 8.643}, "sites": [["Li", "2b", 0, 0, 0], ["Al", "2c", "1/3", "2/3", 0.25], ["V", "2d", "2/3", "1/3", 0.25], ["F", "12i", 0.0398, 0.3679, 0.1335]], "relaxed_in": "r²SCAN+U (U = 1 eV on V)", "starting_structure": "a calculated one from the Alexandria database"}, "ground_state": {"method": "r²SCAN+U", "program": "dft", "energy_above_hull_meV_per_atom": 61, "magnetic_order": "antiferromagnetic", "kind_of_order_is_decided_in_this_method": false}, "notes_on_the_results": {"notes": ["By Löwdin's projections, Al's p orbital along the axis of Vzz holds 0.36 electrons, and the two across it 0.39 each on average. These counts move charge from anions to cations, so they compare only between sites with like neighbours, and to about 0.03 electron. In our tests an imbalance of under 0.2 electron followed the gradient poorly.", "The remaining notes are on the crystal's structure and ground state.", "The crystal lies 61 meV per atom above another structure of this formula, one built by analogy with a form of LiMnAlF₆, in space group P-31c too but with its atoms arranged differently.", "The magnetic order is undecided, since the lowest states are too close to rank with confidence.", "The gap depends on the order: in r²SCAN+U and on the same k-points, another state, with a net moment of 3.0 μB per formula unit, has a gap that is 0.15 eV narrower."]}, "run_times": {"this_property": ["r²SCAN+U single point with electric field gradients (18 atoms, 320 k-points, spin-polarised): 35 s on 16 vCPUs (Intel Xeon).", "r²SCAN+U single point (18 atoms, 320 k-points, spin-polarised): 54 s on 16 vCPUs (Intel Xeon).", "Together these used 24 vCPU-minutes."]}}